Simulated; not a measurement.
{"formula": "ZnS", "space_group": "P6_3mc", "property": "an insulator's gap by GW with its levels iterated, and r²SCAN's screening held", "method": {"name": "evGW₀, starting from the crystal as relaxed in r²SCAN", "program": "VASP 6.6.1; our DFT code", "as_run": ["evGW₀, by VASP on top of our DFT code's G₀W₀, on the structure that r²SCAN relaxed in our DFT code, without spin–orbit coupling or phonons. The levels in G are iterated, while the orbitals and the screening stay r²SCAN's."], "by_quantity": ["band gap, least direct gap: evGW₀"], "in_general": "The quasiparticle levels are put back into the Green's function until they reproduce themselves, while the orbitals and the screening stay r²SCAN's. That suits s and p semiconductors, and fails where r²SCAN's bands are poor. Spin–orbit coupling and phonons are left out. On nine simple solids it missed measured gaps, with phonons' effect removed, by 0.1 eV on average and 0.4 at worst. Our DFT code calculates the first step and VASP the further cycles. Our own scripts extrapolate the first step in plane waves and k-points, add the cycles' change, and interpolate onto denser bands."}, "notes": ["evGW₀, by VASP on top of our DFT code's G₀W₀, on the structure that r²SCAN relaxed in our DFT code, without spin–orbit coupling or phonons. The levels in G are iterated, while the orbitals and the screening stay r²SCAN's."], "structure": {"cell": {"a": 3.806, "c": 6.245}, "sites": [["Zn", "2b", "1/3", "2/3", 0], ["S", "2b", "1/3", "2/3", 0.3743]], "relaxed_in": "r²SCAN", "starting_structure": "a measured one from the Crystallography Open Database"}, "values": {"band_gap_by_evGW₀_in_eV": 3.97, "least_direct_gap_by_evGW₀_in_eV": 3.97}, "notes_on_the_results": {"notes": ["Band gap by evGW₀: 3.97 eV, direct, at Γ.", "Between the two edge states r²SCAN gives a gap of 2.78 eV, one step of GW from it gives 3.77 and evGW₀ gives 3.97.", "One step keeps only the share Z of the correction, 0.78 at the top and 0.82 at the bottom, and iterating the levels restores part of the rest.", "Convergence: the first step is our DFT code's, extrapolated in its k-mesh and basis, with a remainder that is fitted to higher cutoffs in small cells. What the cycles add to it is VASP's, on 64 k-points with the screening cut off at 100 eV. The numerical error is about ±0.08 eV, its largest part from the first step's extrapolations."], "on_the_method": {"caveats": ["The numerical error is about ±0.08 eV, its largest part from the first step's extrapolations."], "uncertainty_of_the_calculation": {"band gap": "0.08 eV"}}}, "run_times": {"this_calculation": ["Our DFT code, G₀W₀@r²SCAN quasiparticle energies with their ground state, 6 runs (4 atoms): from 6 s (2×2×2 k-mesh, 196 bands, 100 eV screening cutoff) to 8.3 min (2×2×2 k-mesh, 1,449 bands, 400 eV screening cutoff) on 4 vCPUs (Intel Xeon), summing to 14 min.", "Our DFT code, r²SCAN single point with band energies (4 atoms, 144 k-points, bands at 23 k-points): 2 s on 4 vCPUs (Intel Xeon 6975P-C)."]}}